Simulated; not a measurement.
{"material": "amorphous P₂Ti₂O₉ on GaN", "family": "amorphous insulators on GaN and silicon carbide", "design": {"channel": "GaN", "host": "Ti", "guest": "P", "share": 0.5, "nitrogen": 0}, "what": "one periodic stack of amorphous P₂Ti₂O₉ and GaN(0001), with two interfaces", "formula": "Ga120Ti18H18N120O90P18", "method": "Quenched from the melt with the learned potential PET-MAD, and partly relaxed in r²SCAN with the channel's inner planes held. The barriers use this stack's line-up, HSE06 edges for the channel, and dielectric-dependent PBE0 edges for the vibrating glass. The channel is two mirrored halves, whose backs are capped with hydrogen and face each other across a gap.", "check_against_measurements": {"summary": "Barriers for holes were compared with 18 photoemission values from three groups, mostly of simple oxides on GaN. A change of insulator within one group's values was 0.63 eV off, against 1.03 eV for predicting no change, but among the metal oxides alone it was hardly better than predicting no change. Barriers for electrons failed the same check (1.6 eV off, no better than no change), and oxynitrides, the interface's own dipole and the other properties are unchecked.", "properties": {"barrier for holes": {"bar": "missed, with an error in a change of 0.63 eV, where 0.5 was allowed and predicting no change gives 1.03", "least_change_taken_as_resolved": "0.65 eV"}}, "failed": {"barrier for electrons": "an error in a change of 1.63 eV, against a bar of 0.50 and 1.60 for predicting no change"}}, "known_limit": "Against 12 measured cases on GaN and SiC, ten of this method's conduction edges were within about 0.8 eV, as often high as low. MgO's was about 3 eV too low, and that of an oxide of Al and Ti 1.5 eV too high. So a change in the barrier for electrons between insulators was no better than predicting none.", "caveats": ["By our own rule, a cell is partly crystallised if its cations' strongest Bragg peak is over half a perfect crystal's. Glassy ones have 0.15 to 0.4 of it, and some lie between.", "The hybrid's gaps of these glasses can miss those of real films by about 2 eV either way. Silica's is 9.9 eV against a measured 8.9 (Afanas'ev and Stesmans, 2000), and MgO's barriers on GaN are 2.3 eV for holes and 0.1 for electrons, against a measured 1.2 and 2.8 (Supardan and colleagues, 2019)."], "against_photoemission": "This very pair wasn't compared. In the check's TiO₂ on GaN, the insulator's conduction edge over the channel's valence edge is 0.53 eV above one group's measured value, and the barrier for holes is 0.34 eV above one group's measured value. This design may miss by another amount.", "quench_ps": 14.1, "partly_crystallised": false, "strongest_bragg_peak_of_the_cations": 0.217, "barriers_ev": {"electrons": 1.461, "holes": 1.416}, "r2scan_gap_at_one_k_point_ev": 2.337, "largest_force_left_ev_angstrom": 0.138, "structure_from_learned_potential": {"lattice_angstrom": [[9.567, 5.524, 0.0], [-9.567, 5.524, 0.0], [0.0, 0.0, 49.344]], "sites_fractional": [["Ga", 0.9932, 0.491, 0.5709], ["Ga", 0.1605, 0.8322, 0.5688], ["Ga", 0.996, 0.9954, 0.569], ["Ga", 0.159, 0.3292, 0.5677], ["Ga", 0.3274, 0.6674, 0.5684], ["Ga", 0.3309, 0.1656, 0.5656], ["Ga", 0.4916, 0.4976, 0.5685], ["Ga", 0.6602, 0.8298, 0.5666], ["Ga", 0.4947, 0.0001, 0.5685], ["Ga", 0.6611, 0.3305, 0.5686], ["Ga", 0.8243, 0.6591, 0.5692], ["Ga", 0.8307, 0.1638, 0.5673], ["N", 0.1565, 0.6625, 0.5568], ["N", 0.3271, 0.9951, 0.5547], ["N", 0.1613, 0.1628, 0.5556], ["N", 0.3252, 0.4997, 0.5554], ["N", 0.4949, 0.834, 0.5554], ["N", 0.4977, 0.3355, 0.5546], ["N", 0.6601, 0.6622, 0.5556], ["N", 0.83, 0.9949, 0.5557], ["N", 0.6638, 0.1645, 0.5555], ["N", 0.8297, 0.4951, 0.5566], ["N", 0.9911, 0.8267, 0.5559], ["N", 0.996, 0.331, 0.5546], ["Ga", 0.1646, 0.6657, 0.5167], ["Ga", 0.3326, 0.9987, 0.5156], ["Ga", 0.1656, 0.1661, 0.5158], ["Ga", 0.3324, 0.5003, 0.516], ["Ga", 0.499, 0.8337, 0.5158], ["Ga", 0.5006, 0.3344, 0.5155], ["Ga", 0.6661, 0.6656, 0.516], ["Ga", 0.8335, 0.9995, 0.5159], ["Ga", 0.6664, 0.1665, 0.516], ["Ga", 0.8335, 0.4992, 0.5167], ["Ga", 0.9988, 0.8322, 0.5163], ["Ga", 0.9998, 0.3339, 0.5157], ["N", 0.0, 0.5, 0.503], ["N", 0.1667, 0.8333, 0.503], ["N", 0.0, 0.0, 0.503], ["N", 0.1667, 0.3333, 0.503], ["N", 0.3333, 0.6667, 0.503], ["N", 0.3333, 0.1667, 0.503], ["N", 0.5, 0.5, 0.503], ["N", 0.6667, 0.8333, 0.503], ["N", 0.5, 0.0, 0.503], ["N", 0.6667, 0.3333, 0.503], ["N", 0.8333, 0.6667, 0.503], ["N", 0.8333, 0.1667, 0.503], ["Ga", 0.0, 0.5, 0.4633], ["Ga", 0.1667, 0.8333, 0.4633], ["Ga", 0.0, 0.0, 0.4633], ["Ga", 0.1667, 0.3333, 0.4633], ["Ga", 0.3333, 0.6667, 0.4633], ["Ga", 0.3333, 0.1667, 0.4633], ["Ga", 0.5, 0.5, 0.4633], ["Ga", 0.6667, 0.8333, 0.4633], ["Ga", 0.5, 0.0, 0.4633], ["Ga", 0.6667, 0.3333, 0.4633], ["Ga", 0.8333, 0.6667, 0.4633], ["Ga", 0.8333, 0.1667, 0.4633], ["N", 0.1667, 0.6667, 0.4504], ["N", 0.3333, 1.0, 0.4504], ["N", 0.1667, 0.1667, 0.4504], ["N", 0.3333, 0.5, 0.4504], ["N", 0.5, 0.8333, 0.4504], ["N", 0.5, 0.3333, 0.4504], ["N", 0.6667, 0.6667, 0.4504], ["N", 0.8333, 1.0, 0.4504], ["N", 0.6667, 0.1667, 0.4504], ["N", 0.8333, 0.5, 0.4504], ["N", 0.0, 0.8333, 0.4504], ["N", 1.0, 0.3333, 0.4504], ["Ga", 0.1667, 0.6667, 0.4107], ["Ga", 0.3333, 1.0, 0.4107], ["Ga", 0.1667, 0.1667, 0.4107], ["Ga", 0.3333, 0.5, 0.4107], ["Ga", 0.5, 0.8333, 0.4107], ["Ga", 0.5, 0.3333, 0.4107], ["Ga", 0.6667, 0.6667, 0.4107], ["Ga", 0.8333, 1.0, 0.4107], ["Ga", 0.6667, 0.1667, 0.4107], ["Ga", 0.8333, 0.5, 0.4107], ["Ga", 0.0, 0.8333, 0.4107], ["Ga", 1.0, 0.3333, 0.4107], ["N", 0.0, 0.5, 0.3977], ["N", 0.1667, 0.8333, 0.3977], ["N", 0.0, 0.0, 0.3977], ["N", 0.1667, 0.3333, 0.3977], ["N", 0.3333, 0.6667, 0.3977], ["N", 0.3333, 0.1667, 0.3977], ["N", 0.5, 0.5, 0.3977], ["N", 0.6667, 0.8333, 0.3977], ["N", 0.5, 0.0, 0.3977], ["N", 0.6667, 0.3333, 0.3977], ["N", 0.8333, 0.6667, 0.3977], ["N", 0.8333, 0.1667, 0.3977], ["Ga", 0.0, 0.5, 0.3581], ["Ga", 0.1667, 0.8333, 0.3581], ["Ga", 0.0, 0.0, 0.3581], ["Ga", 0.1667, 0.3333, 0.3581], ["Ga", 0.3333, 0.6667, 0.3581], ["Ga", 0.3333, 0.1667, 0.3581], ["Ga", 0.5, 0.5, 0.3581], ["Ga", 0.6667, 0.8333, 0.3581], ["Ga", 0.5, 0.0, 0.3581], ["Ga", 0.6667, 0.3333, 0.3581], ["Ga", 0.8333, 0.6667, 0.3581], ["Ga", 0.8333, 0.1667, 0.3581], ["N", 0.1667, 0.6667, 0.3451], ["N", 0.3333, 1.0, 0.3451], ["N", 0.1667, 0.1667, 0.3451], ["N", 0.3333, 0.5, 0.3451], ["N", 0.5, 0.8333, 0.3451], ["N", 0.5, 0.3333, 0.3451], ["N", 0.6667, 0.6667, 0.3451], ["N", 0.8333, 1.0, 0.3451], ["N", 0.6667, 0.1667, 0.3451], ["N", 0.8333, 0.5, 0.3451], ["N", 0.0, 0.8333, 0.3451], ["N", 1.0, 0.3333, 0.3451], ["H", 0.3333, 1.0, 0.3244], ["H", 0.1667, 0.1667, 0.3244], ["H", 0.3333, 0.5, 0.3244], ["H", 0.5, 0.8333, 0.3244], ["H", 0.6667, 0.6667, 0.3244], ["H", 0.6667, 0.1667, 0.3244], ["H", 0.8333, 0.5, 0.3244], ["H", 0.0, 0.8333, 0.3244], ["H", 1.0, 0.3333, 0.3244], ["Ga", 0.0018, 0.499, 0.999], ["Ga", 0.1599, 0.8339, 0.9976], ["Ga", 0.0045, 0.0053, 0.0008], ["Ga", 0.1679, 0.3338, 0.0012], ["Ga", 0.333, 0.6666, 0.0011], ["Ga", 0.3322, 0.1668, 0.0001], ["Ga", 0.4984, 0.4977, 0.0008], ["Ga", 0.6624, 0.8334, 0.001], ["Ga", 0.4972, 0.9976, 0.0021], ["Ga", 0.6662, 0.3272, 0.0003], ["Ga", 0.8269, 0.6617, 0.9985], ["Ga", 0.8312, 0.1621, 0.9985], ["N", 0.1652, 0.6692, 0.0118], ["N", 0.328, 0.997, 0.0123], ["N", 0.1684, 0.1684, 0.0148], ["N", 0.3347, 0.5019, 0.0136], ["N", 0.4978, 0.8317, 0.0149], ["N", 0.5018, 0.3318, 0.013], ["N", 0.6652, 0.6671, 0.0125], ["N", 0.8322, 0.997, 0.0128], ["N", 0.6666, 0.162, 0.0136], ["N", 0.8338, 0.4982, 0.0117], ["N", 0.9926, 0.8303, 0.012], ["N", 0.9975, 0.331, 0.0122], ["Ga", 0.1665, 0.6676, 0.052], ["Ga", 0.3318, 0.9992, 0.0522], ["Ga", 0.1671, 0.1669, 0.0533], ["Ga", 0.3338, 0.5005, 0.0529], ["Ga", 0.5, 0.833, 0.0535], ["Ga", 0.5002, 0.3327, 0.0526], ["Ga", 0.6671, 0.6671, 0.0524], ["Ga", 0.8334, 0.9999, 0.0524], ["Ga", 0.6673, 0.166, 0.0528], ["Ga", 0.8338, 0.5, 0.052], ["Ga", 0.9989, 0.8328, 0.052], ["Ga", 0.9993, 0.3327, 0.0521], ["N", 0.0, 0.5, 0.0656], ["N", 0.1667, 0.8333, 0.0656], ["N", 0.0, 0.0, 0.0656], ["N", 0.1667, 0.3333, 0.0656], ["N", 0.3333, 0.6667, 0.0656], ["N", 0.3333, 0.1667, 0.0656], ["N", 0.5, 0.5, 0.0656], ["N", 0.6667, 0.8333, 0.0656], ["N", 0.5, 0.0, 0.0656], ["N", 0.6667, 0.3333, 0.0656], ["N", 0.8333, 0.6667, 0.0656], ["N", 0.8333, 0.1667, 0.0656], ["Ga", 0.0, 0.5, 0.1053], ["Ga", 0.1667, 0.8333, 0.1053], ["Ga", 0.0, 0.0, 0.1053], ["Ga", 0.1667, 0.3333, 0.1053], ["Ga", 0.3333, 0.6667, 0.1053], ["Ga", 0.3333, 0.1667, 0.1053], ["Ga", 0.5, 0.5, 0.1053], ["Ga", 0.6667, 0.8333, 0.1053], ["Ga", 0.5, 0.0, 0.1053], ["Ga", 0.6667, 0.3333, 0.1053], ["Ga", 0.8333, 0.6667, 0.1053], ["Ga", 0.8333, 0.1667, 0.1053], ["N", 0.1667, 0.6667, 0.1182], ["N", 0.3333, 1.0, 0.1182], ["N", 0.1667, 0.1667, 0.1182], ["N", 0.3333, 0.5, 0.1182], ["N", 0.5, 0.8333, 0.1182], ["N", 0.5, 0.3333, 0.1182], ["N", 0.6667, 0.6667, 0.1182], ["N", 0.8333, 1.0, 0.1182], ["N", 0.6667, 0.1667, 0.1182], ["N", 0.8333, 0.5, 0.1182], ["N", 0.0, 0.8333, 0.1182], ["N", 1.0, 0.3333, 0.1182], ["Ga", 0.1667, 0.6667, 0.1579], ["Ga", 0.3333, 1.0, 0.1579], ["Ga", 0.1667, 0.1667, 0.1579], ["Ga", 0.3333, 0.5, 0.1579], ["Ga", 0.5, 0.8333, 0.1579], ["Ga", 0.5, 0.3333, 0.1579], ["Ga", 0.6667, 0.6667, 0.1579], ["Ga", 0.8333, 1.0, 0.1579], ["Ga", 0.6667, 0.1667, 0.1579], ["Ga", 0.8333, 0.5, 0.1579], ["Ga", 0.0, 0.8333, 0.1579], ["Ga", 1.0, 0.3333, 0.1579], ["N", 0.0, 0.5, 0.1709], ["N", 0.1667, 0.8333, 0.1709], ["N", 0.0, 0.0, 0.1709], ["N", 0.1667, 0.3333, 0.1709], ["N", 0.3333, 0.6667, 0.1709], ["N", 0.3333, 0.1667, 0.1709], ["N", 0.5, 0.5, 0.1709], ["N", 0.6667, 0.8333, 0.1709], ["N", 0.5, 0.0, 0.1709], ["N", 0.6667, 0.3333, 0.1709], ["N", 0.8333, 0.6667, 0.1709], ["N", 0.8333, 0.1667, 0.1709], ["Ga", 0.0, 0.5, 0.2105], ["Ga", 0.1667, 0.8333, 0.2105], ["Ga", 0.0, 0.0, 0.2105], ["Ga", 0.1667, 0.3333, 0.2105], ["Ga", 0.3333, 0.6667, 0.2105], ["Ga", 0.3333, 0.1667, 0.2105], ["Ga", 0.5, 0.5, 0.2105], ["Ga", 0.6667, 0.8333, 0.2105], ["Ga", 0.5, 0.0, 0.2105], ["Ga", 0.6667, 0.3333, 0.2105], ["Ga", 0.8333, 0.6667, 0.2105], ["Ga", 0.8333, 0.1667, 0.2105], ["N", 0.1667, 0.6667, 0.2235], ["N", 0.3333, 1.0, 0.2235], ["N", 0.1667, 0.1667, 0.2235], ["N", 0.3333, 0.5, 0.2235], ["N", 0.5, 0.8333, 0.2235], ["N", 0.5, 0.3333, 0.2235], ["N", 0.6667, 0.6667, 0.2235], ["N", 0.8333, 1.0, 0.2235], ["N", 0.6667, 0.1667, 0.2235], ["N", 0.8333, 0.5, 0.2235], ["N", 0.0, 0.8333, 0.2235], ["N", 1.0, 0.3333, 0.2235], ["H", 0.3333, 1.0, 0.2442], ["H", 0.1667, 0.1667, 0.2442], ["H", 0.3333, 0.5, 0.2442], ["H", 0.5, 0.8333, 0.2442], ["H", 0.6667, 0.6667, 0.2442], ["H", 0.6667, 0.1667, 0.2442], ["H", 0.8333, 0.5, 0.2442], ["H", 0.0, 0.8333, 0.2442], ["H", 1.0, 0.3333, 0.2442], ["O", 0.2611, 0.54, 0.6397], ["O", 0.8641, 0.1624, 0.6034], ["O", 0.6296, 0.8418, 0.9629], ["O", 0.8331, 0.1318, 0.9619], ["O", 0.2357, 0.602, 0.8475], ["Ti", 0.0305, 0.8067, 0.9292], ["O", 0.1104, 0.9049, 0.8558], ["Ti", 0.033, 0.3005, 0.8893], ["O", 0.1789, 0.0317, 0.6443], ["O", 0.2086, 0.3541, 0.9652], ["O", 0.1517, 0.4102, 0.746], ["O", 0.1836, 0.3202, 0.8725], ["P", 0.7674, 0.0791, 0.8884], ["Ti", 0.2127, 0.225, 0.9456], ["O", 0.3219, 0.9171, 0.8776], ["O", 0.7902, 0.622, 0.6058], ["O", 0.3855, 0.0855, 0.6932], ["P", 0.7342, 0.0733, 0.6663], ["O", 0.949, 0.7011, 0.8157], ["O", 0.3566, 0.326, 0.6518], ["O", 0.6752, 0.2822, 0.9646], ["O", 0.5241, 0.6384, 0.8291], ["Ti", 0.6858, 0.4623, 0.6999], ["O", 0.4893, 0.0389, 0.6053], ["O", 0.6291, 0.1907, 0.7644], ["O", 0.1314, 0.7165, 0.7825], ["O", 0.1527, 0.8638, 0.6059], ["O", 0.0407, 0.1803, 0.919], ["O", 0.8923, 0.2403, 0.7559], ["O", 0.5237, 0.4988, 0.9639], ["Ti", 0.3772, 0.6752, 0.8197], ["Ti", 0.3355, 0.308, 0.8808], ["P", 0.0028, 0.331, 0.7352], ["O", 0.4746, 0.762, 0.6448], ["P", 0.5251, 0.0409, 0.7554], ["O", 0.886, 0.5078, 0.7805], ["O", 0.9753, 0.8047, 0.6431], ["P", 0.9997, 0.6224, 0.7986], ["O", 0.7942, 0.2041, 0.9064], ["O", 0.0303, 0.5242, 0.8181], ["Ti", 0.688, 0.2939, 0.9298], ["O", 0.0747, 0.2816, 0.6588], ["P", 0.4858, 0.1707, 0.6151], ["O", 0.7886, 0.6155, 0.9608], ["Ti", 0.78, 0.7879, 0.8984], ["O", 0.3708, 0.9872, 0.7616], ["P", 0.5865, 0.6009, 0.8534], ["O", 0.4666, 0.1696, 0.6454], ["O", 0.9802, 0.4441, 0.6075], ["O", 0.1063, 0.8377, 0.9619], ["P", 0.0236, 0.5163, 0.9318], ["O", 0.8118, 0.2186, 0.6536], ["Ti", 0.9184, 0.7378, 0.8555], ["O", 0.6468, 0.6539, 0.9247], ["Ti", 0.3123, 0.5618, 0.7281], ["O", 0.326, 0.621, 0.7865], ["O", 0.623, 0.012, 0.8745], ["Ti", 0.7974, 0.6574, 0.6407], ["O", 0.7657, 0.9656, 0.9076], ["O", 0.0035, 0.977, 0.6067], ["O", 0.4575, 0.5304, 0.7413], ["O", 0.4465, 0.491, 0.6046], ["P", 0.2184, 0.9744, 0.8773], ["O", 0.6223, 0.3011, 0.6055], ["O", 0.1615, 0.9542, 0.9067], ["O", 0.0014, 0.405, 0.8622], ["Ti", 0.4768, 0.9711, 0.8987], ["P", 0.3125, 0.6968, 0.6347], ["O", 0.4842, 0.9615, 0.965], ["P", 0.0806, 0.9203, 0.624], ["O", 0.727, 0.4386, 0.7348], ["O", 0.699, 0.975, 0.6399], ["O", 0.7228, 0.6035, 0.8463], ["O", 0.868, 0.4421, 0.925], ["O", 0.3244, 0.7199, 0.6038], ["P", 0.1267, 0.2925, 0.6878], ["O", 0.8612, 0.8588, 0.8644], ["O", 0.0031, 0.2417, 0.7098], ["Ti", 0.3094, 0.1634, 0.6672], ["O", 0.2255, 0.444, 0.6955], ["P", 0.5362, 0.5695, 0.7136], ["O", 0.4812, 0.4465, 0.8615], ["O", 0.7914, 0.027, 0.6878], ["O", 0.6035, 0.6967, 0.877], ["O", 0.3951, 0.8376, 0.8113], ["O", 0.1864, 0.1938, 0.6912], ["Ti", 0.3033, 0.4086, 0.6268], ["P", 0.5344, 0.1152, 0.6961], ["O", 0.1447, 0.313, 0.6055], ["O", 0.6386, 0.2694, 0.6946], ["O", 0.3055, 0.7085, 0.7389], ["O", 0.0368, 0.0645, 0.9647], ["O", 0.6288, 0.8045, 0.6035], ["P", 0.4907, 0.8342, 0.9541], ["O", 0.6862, 0.7403, 0.648], ["P", 0.6223, 0.8167, 0.6336], ["O", 0.948, 0.4291, 0.7265], ["O", 0.3181, 0.1714, 0.9636], ["O", 0.6274, 0.4234, 0.9271], ["O", 0.5772, 0.0419, 0.6739], ["O", 0.0913, 0.4475, 0.9153], ["Ti", 0.3322, 0.7929, 0.7743], ["O", 0.2442, 0.7568, 0.6505], ["O", 0.0352, 0.6435, 0.862], ["O", 0.8893, 0.7039, 0.8952], ["Ti", 0.9647, 0.2971, 0.626], ["O", 0.306, 0.1321, 0.8714], ["O", 0.8916, 0.1348, 0.8694], ["Ti", 0.9019, 0.0497, 0.9404], ["O", 0.5477, 0.0474, 0.7227], ["O", 0.7707, 0.5323, 0.6668], ["P", 0.0778, 0.5482, 0.8492], ["O", 0.3656, 0.6964, 0.9637], ["O", 0.6953, 0.6379, 0.7132], ["P", 0.6471, 0.5499, 0.9444], ["O", 0.5264, 0.1289, 0.9139], ["O", 0.4706, 0.647, 0.7003], ["O", 0.5011, 0.4255, 0.6993], ["O", 0.5449, 0.9217, 0.765], ["O", 0.9007, 0.8721, 0.9303], ["O", 0.0411, 0.5054, 0.9623], ["O", 0.3343, 0.3147, 0.9157], ["Ti", 0.8014, 0.3634, 0.7552], ["O", 0.3585, 0.1742, 0.6024], ["O", 0.4788, 0.8418, 0.9229], ["O", 0.0846, 0.668, 0.9228]]}, "structure_after_r2scan": {"lattice_angstrom": [[9.567, 5.524, 0.0], [-9.567, 5.524, 0.0], [0.0, 0.0, 49.344]], "sites_fractional": [["Ga", 0.9973, 0.495, 0.571], ["Ga", 0.1638, 0.836, 0.5692], ["Ga", 0.9995, 0.9992, 0.5688], ["Ga", 0.1634, 0.3337, 0.5684], ["Ga", 0.3311, 0.6711, 0.5684], ["Ga", 0.3347, 0.1686, 0.5658], ["Ga", 0.4955, 0.5008, 0.5682], ["Ga", 0.6649, 0.8344, 0.5671], ["Ga", 0.4984, 0.0026, 0.5687], ["Ga", 0.6648, 0.3334, 0.5682], ["Ga", 0.8285, 0.6628, 0.569], ["Ga", 0.8351, 0.1671, 0.5679], ["N", 0.1603, 0.6665, 0.557], ["N", 0.3305, 0.9979, 0.5549], ["N", 0.1653, 0.1671, 0.5558], ["N", 0.3287, 0.5031, 0.5555], ["N", 0.4992, 0.837, 0.5555], ["N", 0.5011, 0.3384, 0.5544], ["N", 0.6639, 0.6668, 0.5558], ["N", 0.8341, 0.999, 0.5556], ["N", 0.6677, 0.167, 0.5556], ["N", 0.8333, 0.4983, 0.5565], ["N", 0.995, 0.8306, 0.5559], ["N", 0.9999, 0.3344, 0.5549], ["Ga", 0.1649, 0.6662, 0.5168], ["Ga", 0.3329, 0.9989, 0.5157], ["Ga", 0.1661, 0.1669, 0.516], ["Ga", 0.3325, 0.5004, 0.5161], ["Ga", 0.4997, 0.8341, 0.516], ["Ga", 0.5009, 0.3347, 0.5155], ["Ga", 0.6665, 0.6664, 0.5161], ["Ga", 0.8339, 0.0002, 0.516], ["Ga", 0.6669, 0.1667, 0.5161], ["Ga", 0.834, 0.4996, 0.5166], ["Ga", 0.9993, 0.8328, 0.5163], ["Ga", 0.0003, 0.3342, 0.5159], ["N", 0.0, 0.5, 0.503], ["N", 0.1667, 0.8333, 0.503], ["N", 0.0, 0.0, 0.503], ["N", 0.1667, 0.3333, 0.503], ["N", 0.3333, 0.6667, 0.503], ["N", 0.3333, 0.1667, 0.503], ["N", 0.5, 0.5, 0.503], ["N", 0.6667, 0.8333, 0.503], ["N", 0.5, 0.0, 0.503], ["N", 0.6667, 0.3333, 0.503], ["N", 0.8333, 0.6667, 0.503], ["N", 0.8333, 0.1667, 0.503], ["Ga", 0.0, 0.5, 0.4633], ["Ga", 0.1667, 0.8333, 0.4633], ["Ga", 0.0, 0.0, 0.4633], ["Ga", 0.1667, 0.3333, 0.4633], ["Ga", 0.3333, 0.6667, 0.4633], ["Ga", 0.3333, 0.1667, 0.4633], ["Ga", 0.5, 0.5, 0.4633], ["Ga", 0.6667, 0.8333, 0.4633], ["Ga", 0.5, 0.0, 0.4633], ["Ga", 0.6667, 0.3333, 0.4633], ["Ga", 0.8333, 0.6667, 0.4633], ["Ga", 0.8333, 0.1667, 0.4633], ["N", 0.1667, 0.6667, 0.4504], ["N", 0.3333, 1.0, 0.4504], ["N", 0.1667, 0.1667, 0.4504], ["N", 0.3333, 0.5, 0.4504], ["N", 0.5, 0.8333, 0.4504], ["N", 0.5, 0.3333, 0.4504], ["N", 0.6667, 0.6667, 0.4504], ["N", 0.8333, 1.0, 0.4504], ["N", 0.6667, 0.1667, 0.4504], ["N", 0.8333, 0.5, 0.4504], ["N", 0.0, 0.8333, 0.4504], ["N", 1.0, 0.3333, 0.4504], ["Ga", 0.1667, 0.6667, 0.4107], ["Ga", 0.3333, 1.0, 0.4107], ["Ga", 0.1667, 0.1667, 0.4107], ["Ga", 0.3333, 0.5, 0.4107], ["Ga", 0.5, 0.8333, 0.4107], ["Ga", 0.5, 0.3333, 0.4107], ["Ga", 0.6667, 0.6667, 0.4107], ["Ga", 0.8333, 1.0, 0.4107], ["Ga", 0.6667, 0.1667, 0.4107], ["Ga", 0.8333, 0.5, 0.4107], ["Ga", 0.0, 0.8333, 0.4107], ["Ga", 1.0, 0.3333, 0.4107], ["N", 0.0, 0.5, 0.3977], ["N", 0.1667, 0.8333, 0.3977], ["N", 0.0, 0.0, 0.3977], ["N", 0.1667, 0.3333, 0.3977], ["N", 0.3333, 0.6667, 0.3977], ["N", 0.3333, 0.1667, 0.3977], ["N", 0.5, 0.5, 0.3977], ["N", 0.6667, 0.8333, 0.3977], ["N", 0.5, 0.0, 0.3977], ["N", 0.6667, 0.3333, 0.3977], ["N", 0.8333, 0.6667, 0.3977], ["N", 0.8333, 0.1667, 0.3977], ["Ga", 0.0, 0.5, 0.3581], ["Ga", 0.1667, 0.8333, 0.3581], ["Ga", 0.0, 0.0, 0.3581], ["Ga", 0.1667, 0.3333, 0.3581], ["Ga", 0.3333, 0.6667, 0.3581], ["Ga", 0.3333, 0.1667, 0.3581], ["Ga", 0.5, 0.5, 0.3581], ["Ga", 0.6667, 0.8333, 0.3581], ["Ga", 0.5, 0.0, 0.3581], ["Ga", 0.6667, 0.3333, 0.3581], ["Ga", 0.8333, 0.6667, 0.3581], ["Ga", 0.8333, 0.1667, 0.3581], ["N", 0.1667, 0.6667, 0.3451], ["N", 0.3333, 1.0, 0.3451], ["N", 0.1667, 0.1667, 0.3451], ["N", 0.3333, 0.5, 0.3451], ["N", 0.5, 0.8333, 0.3451], ["N", 0.5, 0.3333, 0.3451], ["N", 0.6667, 0.6667, 0.3451], ["N", 0.8333, 1.0, 0.3451], ["N", 0.6667, 0.1667, 0.3451], ["N", 0.8333, 0.5, 0.3451], ["N", 0.0, 0.8333, 0.3451], ["N", 1.0, 0.3333, 0.3451], ["H", 0.3333, 1.0, 0.3244], ["H", 0.1667, 0.1667, 0.3244], ["H", 0.3333, 0.5, 0.3244], ["H", 0.5, 0.8333, 0.3244], ["H", 0.6667, 0.6667, 0.3244], ["H", 0.6667, 0.1667, 0.3244], ["H", 0.8333, 0.5, 0.3244], ["H", 0.0, 0.8333, 0.3244], ["H", 1.0, 0.3333, 0.3244], ["Ga", 0.005, 0.5005, 0.999], ["Ga", 0.1636, 0.8354, 0.998], ["Ga", 0.0086, 0.0074, 0.0008], ["Ga", 0.1717, 0.3356, 0.0011], ["Ga", 0.3362, 0.6684, 0.0008], ["Ga", 0.336, 0.1682, 0.0001], ["Ga", 0.5024, 0.4998, 0.0003], ["Ga", 0.6659, 0.8347, 0.0012], ["Ga", 0.5001, 0.9985, 0.002], ["Ga", 0.671, 0.3292, 0.0004], ["Ga", 0.8305, 0.6632, 0.9991], ["Ga", 0.8345, 0.1636, 0.9982], ["N", 0.1685, 0.6703, 0.0119], ["N", 0.3316, 0.9985, 0.0125], ["N", 0.1727, 0.1705, 0.0148], ["N", 0.3388, 0.5041, 0.0135], ["N", 0.501, 0.833, 0.0149], ["N", 0.5061, 0.3341, 0.0128], ["N", 0.6684, 0.6684, 0.0128], ["N", 0.8361, 0.9989, 0.0127], ["N", 0.6696, 0.1629, 0.0135], ["N", 0.8378, 0.5001, 0.0121], ["N", 0.9962, 0.8322, 0.0122], ["N", 0.0009, 0.3325, 0.0121], ["Ga", 0.1669, 0.6677, 0.052], ["Ga", 0.3324, 0.9995, 0.0523], ["Ga", 0.1675, 0.1672, 0.0533], ["Ga", 0.3344, 0.5008, 0.0528], ["Ga", 0.5001, 0.8331, 0.0535], ["Ga", 0.5007, 0.3332, 0.0524], ["Ga", 0.6672, 0.6672, 0.0524], ["Ga", 0.8338, 0.0002, 0.0523], ["Ga", 0.6676, 0.166, 0.0527], ["Ga", 0.8343, 0.5002, 0.0521], ["Ga", 0.9992, 0.8331, 0.052], ["Ga", 0.9996, 0.3328, 0.052], ["N", 0.0, 0.5, 0.0656], ["N", 0.1667, 0.8333, 0.0656], ["N", 0.0, 0.0, 0.0656], ["N", 0.1667, 0.3333, 0.0656], ["N", 0.3333, 0.6667, 0.0656], ["N", 0.3333, 0.1667, 0.0656], ["N", 0.5, 0.5, 0.0656], ["N", 0.6667, 0.8333, 0.0656], ["N", 0.5, 0.0, 0.0656], ["N", 0.6667, 0.3333, 0.0656], ["N", 0.8333, 0.6667, 0.0656], ["N", 0.8333, 0.1667, 0.0656], ["Ga", 0.0, 0.5, 0.1053], ["Ga", 0.1667, 0.8333, 0.1053], ["Ga", 0.0, 0.0, 0.1053], ["Ga", 0.1667, 0.3333, 0.1053], ["Ga", 0.3333, 0.6667, 0.1053], ["Ga", 0.3333, 0.1667, 0.1053], ["Ga", 0.5, 0.5, 0.1053], ["Ga", 0.6667, 0.8333, 0.1053], ["Ga", 0.5, 0.0, 0.1053], ["Ga", 0.6667, 0.3333, 0.1053], ["Ga", 0.8333, 0.6667, 0.1053], ["Ga", 0.8333, 0.1667, 0.1053], ["N", 0.1667, 0.6667, 0.1182], ["N", 0.3333, 1.0, 0.1182], ["N", 0.1667, 0.1667, 0.1182], ["N", 0.3333, 0.5, 0.1182], ["N", 0.5, 0.8333, 0.1182], ["N", 0.5, 0.3333, 0.1182], ["N", 0.6667, 0.6667, 0.1182], ["N", 0.8333, 1.0, 0.1182], ["N", 0.6667, 0.1667, 0.1182], ["N", 0.8333, 0.5, 0.1182], ["N", 0.0, 0.8333, 0.1182], ["N", 1.0, 0.3333, 0.1182], ["Ga", 0.1667, 0.6667, 0.1579], ["Ga", 0.3333, 1.0, 0.1579], ["Ga", 0.1667, 0.1667, 0.1579], ["Ga", 0.3333, 0.5, 0.1579], ["Ga", 0.5, 0.8333, 0.1579], ["Ga", 0.5, 0.3333, 0.1579], ["Ga", 0.6667, 0.6667, 0.1579], ["Ga", 0.8333, 1.0, 0.1579], ["Ga", 0.6667, 0.1667, 0.1579], ["Ga", 0.8333, 0.5, 0.1579], ["Ga", 0.0, 0.8333, 0.1579], ["Ga", 1.0, 0.3333, 0.1579], ["N", 0.0, 0.5, 0.1709], ["N", 0.1667, 0.8333, 0.1709], ["N", 0.0, 0.0, 0.1709], ["N", 0.1667, 0.3333, 0.1709], ["N", 0.3333, 0.6667, 0.1709], ["N", 0.3333, 0.1667, 0.1709], ["N", 0.5, 0.5, 0.1709], ["N", 0.6667, 0.8333, 0.1709], ["N", 0.5, 0.0, 0.1709], ["N", 0.6667, 0.3333, 0.1709], ["N", 0.8333, 0.6667, 0.1709], ["N", 0.8333, 0.1667, 0.1709], ["Ga", 0.0, 0.5, 0.2105], ["Ga", 0.1667, 0.8333, 0.2105], ["Ga", 0.0, 0.0, 0.2105], ["Ga", 0.1667, 0.3333, 0.2105], ["Ga", 0.3333, 0.6667, 0.2105], ["Ga", 0.3333, 0.1667, 0.2105], ["Ga", 0.5, 0.5, 0.2105], ["Ga", 0.6667, 0.8333, 0.2105], ["Ga", 0.5, 0.0, 0.2105], ["Ga", 0.6667, 0.3333, 0.2105], ["Ga", 0.8333, 0.6667, 0.2105], ["Ga", 0.8333, 0.1667, 0.2105], ["N", 0.1667, 0.6667, 0.2235], ["N", 0.3333, 1.0, 0.2235], ["N", 0.1667, 0.1667, 0.2235], ["N", 0.3333, 0.5, 0.2235], ["N", 0.5, 0.8333, 0.2235], ["N", 0.5, 0.3333, 0.2235], ["N", 0.6667, 0.6667, 0.2235], ["N", 0.8333, 1.0, 0.2235], ["N", 0.6667, 0.1667, 0.2235], ["N", 0.8333, 0.5, 0.2235], ["N", 0.0, 0.8333, 0.2235], ["N", 1.0, 0.3333, 0.2235], ["H", 0.3333, 1.0, 0.2442], ["H", 0.1667, 0.1667, 0.2442], ["H", 0.3333, 0.5, 0.2442], ["H", 0.5, 0.8333, 0.2442], ["H", 0.6667, 0.6667, 0.2442], ["H", 0.6667, 0.1667, 0.2442], ["H", 0.8333, 0.5, 0.2442], ["H", 0.0, 0.8333, 0.2442], ["H", 1.0, 0.3333, 0.2442], ["O", 0.3011, 0.5687, 0.6418], ["O", 0.8742, 0.173, 0.604], ["O", 0.6348, 0.8419, 0.9633], ["O", 0.8441, 0.1356, 0.9617], ["O", 0.265, 0.6244, 0.8485], ["Ti", 0.0502, 0.8186, 0.9291], ["O", 0.1361, 0.9247, 0.8565], ["Ti", 0.0563, 0.3144, 0.8892], ["O", 0.1885, 0.0443, 0.6438], ["O", 0.2179, 0.3581, 0.9653], ["O", 0.1918, 0.4395, 0.7467], ["O", 0.2083, 0.3345, 0.8727], ["P", 0.7905, 0.0932, 0.8885], ["Ti", 0.2283, 0.2335, 0.9455], ["O", 0.3424, 0.9297, 0.8785], ["O", 0.8019, 0.6336, 0.6058], ["O", 0.3999, 0.1027, 0.6932], ["P", 0.7527, 0.0965, 0.6694], ["O", 0.9806, 0.7249, 0.8163], ["O", 0.3752, 0.3405, 0.6515], ["O", 0.6975, 0.2929, 0.9649], ["O", 0.5489, 0.6471, 0.8289], ["Ti", 0.7152, 0.4827, 0.6994], ["O", 0.4966, 0.0449, 0.6053], ["O", 0.6633, 0.2158, 0.7628], ["O", 0.1681, 0.7443, 0.7841], ["O", 0.1549, 0.8707, 0.6062], ["O", 0.0603, 0.1897, 0.9191], ["O", 0.9334, 0.2733, 0.7578], ["O", 0.532, 0.5062, 0.9634], ["Ti", 0.4073, 0.6926, 0.821], ["Ti", 0.3606, 0.3251, 0.8818], ["P", 0.0421, 0.3601, 0.7366], ["O", 0.4956, 0.8098, 0.6437], ["P", 0.5545, 0.0652, 0.7556], ["O", 0.9216, 0.5372, 0.7805], ["O", 0.9786, 0.8212, 0.6436], ["P", 0.034, 0.6484, 0.7993], ["O", 0.8184, 0.2177, 0.9066], ["O", 0.0616, 0.5477, 0.8186], ["Ti", 0.7064, 0.3042, 0.9301], ["O", 0.0965, 0.3069, 0.6597], ["P", 0.4947, 0.1777, 0.6148], ["O", 0.7957, 0.6192, 0.9615], ["Ti", 0.8007, 0.7986, 0.8986], ["O", 0.404, 0.0136, 0.7643], ["P", 0.613, 0.6144, 0.8535], ["O", 0.4784, 0.1784, 0.6451], ["O", 0.9914, 0.4556, 0.608], ["O", 0.1193, 0.8464, 0.9622], ["P", 0.0386, 0.526, 0.9319], ["O", 0.8264, 0.235, 0.654], ["Ti", 0.9459, 0.7558, 0.8558], ["O", 0.6628, 0.6609, 0.9243], ["Ti", 0.3484, 0.5901, 0.7279], ["O", 0.3504, 0.6397, 0.7882], ["O", 0.6464, 0.0265, 0.8746], ["Ti", 0.804, 0.6679, 0.6404], ["O", 0.7862, 0.9774, 0.9073], ["O", 0.0136, 0.9921, 0.6066], ["O", 0.4972, 0.5649, 0.741], ["O", 0.4601, 0.5029, 0.6044], ["P", 0.2428, 0.9917, 0.8783], ["O", 0.6312, 0.3077, 0.6052], ["O", 0.183, 0.97, 0.9076], ["O", 0.0302, 0.4226, 0.8621], ["Ti", 0.4987, 0.9799, 0.8988], ["P", 0.3313, 0.7179, 0.6348], ["O", 0.4932, 0.9654, 0.965], ["P", 0.0867, 0.9322, 0.6241], ["O", 0.7672, 0.4668, 0.734], ["O", 0.7392, 0.9869, 0.6461], ["O", 0.7503, 0.6187, 0.8468], ["O", 0.8843, 0.4563, 0.9241], ["O", 0.3348, 0.7284, 0.6036], ["P", 0.1546, 0.3168, 0.6882], ["O", 0.8868, 0.8742, 0.8652], ["O", 0.0382, 0.2685, 0.7115], ["Ti", 0.3228, 0.1753, 0.6664], ["O", 0.2587, 0.4672, 0.6955], ["P", 0.5714, 0.5973, 0.7128], ["O", 0.51, 0.4622, 0.8627], ["O", 0.8065, 0.0715, 0.6942], ["O", 0.628, 0.7138, 0.8763], ["O", 0.4377, 0.8603, 0.8123], ["O", 0.2082, 0.2125, 0.6909], ["Ti", 0.3202, 0.4259, 0.6274], ["P", 0.5487, 0.1319, 0.6962], ["O", 0.1591, 0.3329, 0.6063], ["O", 0.6542, 0.2858, 0.6952], ["O", 0.3431, 0.735, 0.74], ["O", 0.0493, 0.0698, 0.965], ["O", 0.6576, 0.8452, 0.6045], ["P", 0.4981, 0.8371, 0.9541], ["O", 0.6774, 0.7348, 0.6471], ["P", 0.6409, 0.8391, 0.6347], ["O", 0.9873, 0.4577, 0.7274], ["O", 0.3304, 0.1763, 0.9635], ["O", 0.6385, 0.4279, 0.9277], ["O", 0.5914, 0.0591, 0.6737], ["O", 0.1077, 0.4569, 0.916], ["Ti", 0.3697, 0.818, 0.7759], ["O", 0.2528, 0.7689, 0.6498], ["O", 0.0623, 0.6611, 0.8629], ["O", 0.9115, 0.7167, 0.8956], ["Ti", 0.976, 0.3091, 0.6263], ["O", 0.3332, 0.1491, 0.873], ["O", 0.9153, 0.1492, 0.8696], ["Ti", 0.9194, 0.0598, 0.9403], ["O", 0.5584, 0.0618, 0.7227], ["O", 0.7905, 0.5439, 0.6654], ["P", 0.1064, 0.5678, 0.8497], ["O", 0.3706, 0.7006, 0.9637], ["O", 0.7298, 0.6632, 0.7118], ["P", 0.6575, 0.5557, 0.9444], ["O", 0.5486, 0.1358, 0.9148], ["O", 0.5058, 0.6738, 0.6993], ["O", 0.5319, 0.4503, 0.6998], ["O", 0.5778, 0.9474, 0.7647], ["O", 0.9178, 0.8809, 0.9307], ["O", 0.0493, 0.5091, 0.9625], ["O", 0.3534, 0.3301, 0.9167], ["Ti", 0.8385, 0.3917, 0.7553], ["O", 0.3671, 0.1813, 0.6024], ["O", 0.492, 0.846, 0.9229], ["O", 0.1048, 0.6791, 0.9237]]}, "definitions": "The barrier for holes is the channel's valence edge less the insulator's, and that for electrons is the insulator's conduction edge less the channel's. By our own rule, the glass's valence edge passes over one filled level for every 20 anions, which in oxides usually puts it 0.2 to 0.7 eV under the highest, and with nitrogen can put it further. Its conduction edge passes over up to as many empty levels that are spread over fewer than ten atoms.", "run_times": ["r²SCAN and HSE06 on the channel's crystal (4 atoms): 11 s on 16 vCPUs (Intel Xeon).", "melt, quench and vibrations of the glass with PET-MAD, 6 runs (104 atoms): 1,196 to 1,385 s each on 4 vCPUs (Intel Xeon).", "r²SCAN relaxation of the glass in the DFT code, 6 runs (104 atoms): 151 to 1,055 s each on 16 vCPUs (AMD EPYC, Intel Xeon).", "levels of the glass in the DFT code, once with HSE06 and twice with dielectric-dependent PBE0, 6 runs (104 atoms): 420 to 605 s each on 16 vCPUs (AMD EPYC, Intel Xeon).", "melt and quench of the insulator on the channel with PET-MAD, 10 runs (294 atoms): 1,261 to 2,112 s each on 16 vCPUs (AMD EPYC).", "r²SCAN relaxation of the stack in the DFT code, 10 runs (384 atoms): 366 to 934 s each on 16 vCPUs (AMD EPYC, Intel Xeon)."]}